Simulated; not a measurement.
{"formula": "LaNiB3O7", "space_group": "Cmme", "property": "orbital make-up of the electronic states", "method": {"name": "r²SCAN+U (U = 2.4 eV on Ni), with Löwdin's projections of the states", "program": "our DFT code", "known_error": "In our tests on eleven compounds of Cr to Ni, VASP's U, which acts on other orbitals than our DFT code's, gave the d states 1 to 9 points more of the valence edge, in one made the lowest empty state another band's, and moved the d states' centre up by up to 0.4 eV and the anion's p down by up to 0.6 in the five where those were compared, while another choice of orbitals often changes a share by 10 to 60% of itself."}, "notes": ["Our DFT code projects the states on free atoms' orbitals, made orthogonal by Löwdin's method, and our own script averages over energy, so counts and shares are approximate.", "A shell's centre is the mean energy of the middle 80% of its filled states, over all its element's atoms, and its marks are the means around their 10% and 90% points. Its count includes its share of the bonds, so a formally empty shell has one too.", "What a shell has below the lowest energy that is counted, as in the 2s bands of N, O and F, is left out, so its count can be short.", "Energies are from the valence-band top, and states are counted down to −12 eV. A shell may have gaps between its marks, so its centre is a mean and needn't be a level. Weight in a distant band can pull a mark far out, and the centre too.", "The U lowers the filled states of the shell that it acts on and raises the empty ones, so these figures depend on its size.", "The shares of the highest filled and the lowest empty state are means over any states that are degenerate with them. Those within 0.3 eV can differ, since a flatter band nearby can outweigh that state.", "The rest of the states lies in shells that aren't named, such as most elements' outer s, or in no orbital, as between the atoms. Most metals' empty p shells aren't projected on, so their neighbours' counts and shares take in part of that weight.", "The d shell of La is wide enough to take in part of the neighbours' states, so its weight in the filled states can be too high.", "The f shell of La is empty in the free atom, so its count is mixed in from other states, and its weight in the filled states depends much on the projection.", "r²SCAN puts the empty f levels of La too low, so their share of the lowest empty states can be too high.", "The remaining notes are on the crystal's structure and ground state.", "In our tests on oxides of divalent Mn or Ni, the gap in r²SCAN with a U was mostly too narrow, by up to 1.8 eV.", "r²SCAN+U can choose the wrong magnetic order, or give one to a crystal that really has none."], "values": {"filled_shells": {"La 5d": {"electrons_per_atom": 1.0, "centre_eV": -3.79, "lower_mark_eV": -6.8, "upper_mark_eV": -1.5}, "La 4f": {"electrons_per_atom": 0.2, "centre_eV": -2.63, "lower_mark_eV": -5.9, "upper_mark_eV": -1.0}, "Ni 3d": {"electrons_per_atom": 8.2, "centre_eV": -2.48, "lower_mark_eV": -5.2, "upper_mark_eV": -0.8}, "B 2p": {"electrons_per_atom": 1.0, "centre_eV": -6.21, "lower_mark_eV": -8.8, "upper_mark_eV": -3.7}, "O 2p": {"electrons_per_atom": 4.9, "centre_eV": -3.91, "lower_mark_eV": -7.7, "upper_mark_eV": -1.2}}, "shares_within_0.3_eV_of_the_valence_band_top_percent": {"O 2p": 68, "Ni 3d": 27, "La 5d": 1, "B 2p": 1, "the rest": 3}, "shares_within_0.3_eV_of_the_conduction_band_bottom_percent": {"Ni 3d": 38, "La 5d": 26, "La 4f": 23, "O 2p": 6, "B 2p": 1, "the rest": 4}, "shares_of_the_highest_filled_state_percent": {"O 2p": 69, "Ni 3d": 27, "La 5d": 1, "B 2p": 1, "the rest": 3}, "shares_of_the_lowest_empty_state_percent": {"La 5d": 43, "Ni 3d": 36, "La 4f": 9, "O 2p": 7, "B 2p": 1, "the rest": 4}}, "structure": {"cell": {"a": 8.032, "b": 11.842, "c": 4.605}, "sites": [["La", "4e", 0.25, 0.25, 0], ["Ni", "4c", 0, 0, 0], ["B", "4b", 0.25, 0, 0.5], ["B", "8m", 0, 0.135, 0.4598], ["O", "4g", 0, 0.25, 0.3258], ["O", "8m", 0, 0.1398, 0.7636], ["O", "16o", 0.1475, 0.0758, 0.3177]], "relaxed_in": "r²SCAN+U (U = 2.4 eV on Ni)", "starting_structure": "a calculated one from the Open Quantum Materials Database"}, "ground_state": {"method": "r²SCAN+U", "program": "our DFT code", "energy_above_hull_meV_per_atom": 0, "magnetic_order": "antiferromagnetic"}, "run_times": {"this_property": ["Our DFT code, r²SCAN+U single point with density of states (24 atoms, 96 k-points, 972-point k-mesh for the density of states, spin-polarised): 95 s on 16 vCPUs (AMD EPYC)."]}}